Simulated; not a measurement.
{"material": "amorphous Ge₄₈Se₅₂", "family": "infrared chalcogenide glasses", "design": {"base": "Ge", "second": "Se", "second_percent": 52, "third": null, "third_percent": 0, "fourth": null, "fourth_percent": 0}, "nominal_atomic_percent": {"Ge": 48.0, "Se": 52.0}, "method": "One cell of this glass, which learned potentials quenched from the melt and DFT then relaxed. One cell's values scatter about the glass's. The melts were cooled under a load, which was chosen to bring six trial glasses near their measured densities. So fast a quench leaves more disorder than a real glass has, and the composition may really crystallise or unmix. VASP then calculated the cells in r²SCAN+rVV10 at one k-point, without spin. A cell counts as relaxed if no force is over 0.15 eV/Å. A learned potential proposes how the ions follow a strain or a field, and directions in which it slides are pinned. That can leave one cell's modulus a fifth too high. The moduli are Voigt's averages, an upper bound. Neighbours are counted within 0.4 Å of the sum of their covalent radii but not across four-membered rings, and their means are over the atoms. The mean bond length averages each kind of bond's median. The formation energy is from the elements' crystals and molecules, whose runs had their own cutoff and k-meshes, with no correction. The electrons' responses are plain r²SCAN's. The spectrum is of independent electrons on a finer mesh, with the empty bands raised by HSE06's shift. Tauc's line is fitted where α is 100,000 to 400,000 per cm. The index is at 1550 nm, from that spectrum alone. The index leaves out the defects' absorption, below the Tauc gap or under 0.25 eV in r²SCAN. A nearly gapless cell's index can be a fifth from the others'.", "check_against_measurements": {"summary": "Against measurements on chalcogenide films and glasses, this method's mean error, and its root-mean-square error in a change, were: density 3% low and 4% (32 cases, and 1 with no value); Young's modulus 14% low and 20% (32 cases); index 7% high and 11% (18 cases); dielectric constant κ 4% high and 24% (8 cases, and 2 with no value); Tauc gap 22% low and 29% (27 cases). Over amorphous materials of all sorts, they were 1% high and 2% for 50 bond lengths, and 1% high and 13% for 53 coordination numbers. Between like materials the Tauc gap did no better than predicting no change. There were too few cases to judge dielectric constant κ. No formation energy or thermal conductivity was compared.", "properties": {"density": {"bar": "met", "least_change_taken_as_resolved": "10%"}, "Young's modulus": {"bar": "missed, with an error in a change of 20%, against a bar of 13% and 44% for predicting no change", "least_change_taken_as_resolved": "22%"}, "refractive index": {"bar": "missed, with an error in a change of 11%, against a bar of 3.5% and 22% for predicting no change", "least_change_taken_as_resolved": "13%"}, "mean bond length": {"bar": "missed, with an error in a change of 2.7% among films, against a bar of 2% and 22% for predicting no change", "least_change_taken_as_resolved": "4%"}, "mean coordination number": {"bar": "missed, with an error in a change of 13% (15% among films), against a bar of 10% and 69% for predicting no change", "least_change_taken_as_resolved": "17%"}}, "failed": {"Tauc gap, between like materials": "an error in a change of 29%, against a bar of 9% and 24% for predicting no change"}}, "atoms_in_the_cell": {"Ge": 48, "Se": 52}, "density_g_per_cm3": 4.629, "youngs_modulus_gpa": 24.845, "mean_coordination": 2.98, "mean_bond_length_angstrom": 2.469, "formation_energy_ev_per_atom": -0.129, "bulk_modulus_gpa": 19.968, "shear_modulus_gpa": 9.61, "failures": [], "structure_from_the_learned_potential": {"cubic_cell_side_angstrom": 14.003, "positions_angstrom": {"Ge": [[3.541, 5.248, 5.79], [3.999, 10.12, 6.587], [1.388, 2.967, 11.54], [10.174, 13.206, 3.374], [6.341, 6.45, 3.644], [7.363, 10.613, 5.399], [4.887, 13.327, 5.399], [1.508, 2.524, 1.296], [13.118, 6.149, 9.652], [4.772, 2.126, 12.266], [4.961, 4.714, 9.855], [7.538, 13.279, 13.739], [12.849, 10.353, 8.954], [2.802, 6.03, 9.648], [12.244, 4.133, 0.125], [9.963, 8.001, 10.137], [3.054, 8.566, 1.149], [13.282, 6.058, 7.012], [6.022, 4.672, 6.07], [10.863, 5.5, 12.125], [2.644, 0.411, 2.518], [9.658, 11.216, 12.388], [11.831, 7.069, 2.415], [12.218, 3.32, 2.523], [3.747, 8.91, 11.791], [1.8, 12.0, 2.403], [9.255, 9.679, 3.122], [9.228, 0.92, 0.527], [13.644, 13.373, 7.25], [1.899, 7.396, 3.048], [0.259, 8.935, 4.115], [10.122, 2.702, 3.657], [12.655, 10.201, 2.628], [1.062, 5.09, 2.311], [5.256, 7.478, 0.788], [0.673, 2.812, 5.063], [1.204, 12.769, 10.45], [7.207, 0.422, 4.934], [6.403, 11.616, 8.567], [1.772, 5.322, 7.486], [9.244, 5.107, 8.863], [5.262, 0.166, 13.802], [9.855, 0.673, 10.817], [11.887, 13.329, 10.128], [8.821, 5.997, 3.6], [4.099, 2.696, 8.763], [3.61, 12.401, 13.289], [7.043, 0.673, 8.669]], "Se": [[11.182, 13.832, 1.309], [4.242, 12.557, 7.632], [8.304, 2.458, 2.093], [3.628, 7.441, 4.695], [3.132, 8.385, 9.569], [3.984, 0.9, 10.34], [7.867, 12.795, 3.099], [5.068, 11.044, 4.463], [9.257, 1.774, 8.818], [13.673, 0.756, 9.514], [2.7, 0.249, 4.951], [10.049, 5.635, 1.545], [2.803, 3.73, 4.087], [13.823, 2.315, 13.444], [5.014, 0.617, 2.091], [9.982, 7.845, 4.604], [13.874, 11.523, 1.092], [5.406, 5.302, 1.648], [8.602, 6.27, 11.101], [11.381, 12.298, 8.027], [13.29, 4.902, 4.076], [1.851, 8.493, 13.134], [12.085, 7.737, 11.31], [13.019, 11.588, 11.316], [6.344, 9.393, 7.382], [4.183, 11.218, 11.302], [10.503, 0.812, 5.076], [3.792, 10.91, 1.319], [11.673, 4.252, 10.094], [1.472, 10.988, 4.554], [6.434, 3.682, 11.468], [9.415, 4.28, 5.243], [11.266, 11.301, 4.33], [9.922, 2.235, 12.628], [5.705, 7.73, 12.453], [7.73, 10.962, 0.002], [13.779, 1.526, 3.033], [8.098, 13.112, 11.341], [7.939, 12.78, 6.783], [1.629, 13.554, 13.236], [1.002, 5.599, 11.24], [11.068, 9.214, 1.147], [13.652, 8.461, 6.382], [8.958, 10.08, 10.273], [5.669, 2.163, 7.025], [3.18, 3.643, 13.16], [6.709, 8.565, 2.356], [1.875, 2.935, 8.003], [6.327, 5.851, 8.266], [10.199, 7.266, 7.953], [13.569, 6.176, 0.524], [0.932, 11.425, 8.132]]}}, "structure_relaxed_by_dft": {"cubic_cell_side_angstrom": 13.965, "positions_angstrom": {"Ge": [[3.642, 5.238, 5.638], [3.903, 10.005, 6.534], [1.392, 3.085, 11.395], [10.182, 13.215, 3.476], [6.407, 6.373, 3.682], [7.361, 10.533, 5.487], [4.841, 13.264, 5.463], [1.394, 2.425, 1.113], [13.128, 6.053, 9.483], [4.667, 2.153, 12.279], [4.931, 4.649, 9.778], [7.496, 13.294, 13.711], [12.426, 10.458, 8.96], [2.87, 6.076, 9.538], [12.146, 4.074, 0.045], [9.869, 7.899, 10.005], [3.061, 8.603, 1.135], [13.35, 5.903, 6.851], [6.1, 4.505, 5.923], [10.939, 5.514, 12.038], [2.648, 0.441, 2.559], [9.632, 11.017, 12.53], [11.885, 7.039, 2.182], [12.23, 3.249, 2.442], [3.835, 8.894, 11.74], [1.872, 11.977, 2.527], [9.193, 9.71, 2.964], [9.107, 0.97, 0.66], [13.739, 13.293, 7.379], [1.886, 7.402, 2.987], [0.23, 8.894, 4.102], [10.167, 2.75, 3.695], [12.608, 10.204, 2.65], [1.25, 5.055, 2.066], [5.222, 7.407, 0.807], [0.691, 2.857, 4.925], [1.114, 12.377, 10.741], [7.145, 0.435, 5.047], [6.312, 11.522, 8.582], [1.88, 5.365, 7.346], [8.943, 5.103, 8.629], [5.218, 0.203, 13.809], [9.838, 0.848, 10.906], [11.907, 13.531, 10.25], [8.871, 6.004, 3.5], [3.999, 2.631, 8.765], [3.666, 12.317, 13.302], [6.984, 0.599, 8.783]], "Se": [[11.095, 13.818, 1.343], [4.146, 12.456, 7.67], [8.246, 2.513, 2.254], [3.667, 7.471, 4.598], [3.176, 8.435, 9.505], [3.776, 0.907, 10.404], [7.872, 12.805, 3.225], [5.083, 10.989, 4.492], [9.146, 1.849, 8.886], [0.031, 0.595, 9.793], [2.678, 0.229, 5.004], [9.986, 5.69, 1.385], [2.847, 3.729, 3.916], [13.677, 2.266, 13.153], [5.049, 0.549, 2.174], [9.867, 7.922, 4.514], [13.892, 11.544, 1.19], [5.459, 5.232, 1.673], [8.58, 6.111, 10.98], [11.272, 12.659, 8.112], [13.383, 4.912, 3.845], [1.884, 8.662, 13.053], [12.093, 7.732, 11.03], [12.659, 11.584, 11.409], [6.297, 9.3, 7.395], [4.496, 11.167, 11.384], [10.555, 0.887, 5.149], [3.939, 10.884, 1.359], [11.768, 4.162, 10.082], [1.434, 10.94, 4.671], [6.386, 3.589, 11.393], [9.676, 4.44, 5.242], [11.259, 11.293, 4.38], [9.648, 2.371, 12.726], [5.674, 7.551, 12.426], [7.6, 10.992, 0.124], [13.739, 1.422, 2.951], [8.268, 13.025, 11.394], [7.888, 12.831, 6.918], [1.65, 13.477, 13.116], [1.071, 5.738, 11.13], [11.055, 9.264, 1.076], [13.543, 8.34, 6.326], [8.869, 9.963, 10.35], [5.652, 2.052, 7.127], [3.152, 3.776, 13.098], [6.706, 8.509, 2.363], [1.851, 2.943, 7.831], [6.295, 5.793, 8.123], [9.954, 7.281, 7.777], [13.465, 6.152, 0.34], [0.689, 11.16, 8.143]]}}, "run_times": ["melt and quench on a learned NEP in LAMMPS, and an anneal on PET-MAD-S 1.6, 6 runs (100 atoms): 841 to 1,242 s each on 4 vCPUs (AMD EPYC, Intel Xeon).", "r²SCAN+rVV10 relaxation in VASP, 6 runs (100 atoms): 510 to 1,017 s each on 16 vCPUs (AMD EPYC, Intel Xeon).", "r²SCAN response to a field in VASP, 3 runs (100 atoms): 1,156 to 1,528 s each on 16 vCPUs (AMD EPYC, Intel Xeon).", "r²SCAN+rVV10 force constants in VASP, 3 runs (100 atoms): 444 to 748 s each on 16 vCPUs (AMD EPYC).", "r²SCAN+rVV10 elastic constants in VASP, 6 runs (100 atoms): 583 to 904 s each on 16 vCPUs (AMD EPYC, Intel Xeon).", "HSE06 levels in VASP, 4 runs (100 atoms): 135 to 229 s each on 16 vCPUs (AMD EPYC, Intel Xeon).", "r²SCAN optical spectrum in VASP, 4 runs (100 atoms): 331 to 587 s each on 16 vCPUs (AMD EPYC, Intel Xeon).", "r²SCAN response to a field in VASP, with no result: 46 s on 16 vCPUs (Intel Xeon)."]}